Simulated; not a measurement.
{"formula": "LaY7O12", "space_group": "C2/c", "property": "Seebeck coefficient against doping and temperature", "of": {"carriers": "electrons"}, "method": {"name": "Boltzmann equation at a constant relaxation time, on r²SCAN's bands with spin–orbit coupling", "program": "The DFT code and BoltzTraP2 26.3.1"}, "notes": ["BoltzTraP2 interpolated the bands from 92 k-points that symmetry leaves distinct, and misses further points near the edges by about 3 meV.", "Each mass is that of one parabolic band with as many electrons and the same conductivity or Seebeck coefficient.", "The values without an axis are for grains of all orientations side by side. In so low a symmetry the axes are the conductivity's principal ones, which are found anew at each doping and temperature.", "While one sign of carrier conducts, the coefficient depends on how the relaxation time changes with energy, and not on its length. The second set of values has scattering in proportion to the density of states, which in doped crystals missed measurements by more, nearly always falling short, and sometimes had the wrong sign.", "The highest power factor is sought among the dopings of 10¹⁷ to 10²¹ per cm³ that give the coefficient the carriers' own sign, and leave the Fermi level within 0.5 eV of the gap.", "Doping only moves the Fermi level in the static crystal's bands, which is crude at 10²¹ per cm³. Phonon drag and polarons are left out, and whether the crystal can be so doped or so heated isn't calculated.", "The remaining notes are on the crystal's structure and ground state.", "The gap in r²SCAN is typically 20 to 30% too narrow, by our tests."], "caution": "Some of these results are doubtful; see the notes after them.", "values": {"net_doping_per_cm3": [1e+18, 1e+19, 1e+20, 1e+21], "seebeck_coefficient_microvolt_per_K": {"300 K": [-431, -238, -82, -29], "600 K": [-537, -342, -166, -65], "900 K": [-623, -426, -239, -99]}, "seebeck_coefficient_with_scattering_by_density_of_states_microvolt_per_K": {"300 K": [-377, -188, -33, 74], "600 K": [-468, -271, -87, 64], "900 K": [-539, -341, -149, 21]}, "seebeck_coefficient_by_axis_microvolt_per_K": {"best conducting": {"300 K": [-433, -241, -85, -34], "600 K": [-539, -343, -167, -68], "900 K": [-624, -426, -244, -100]}, "second": {"300 K": [-431, -238, -85, -23], "600 K": [-542, -346, -173, -66], "900 K": [-628, -431, -239, -100]}, "third": {"300 K": [-428, -235, -77, -27], "600 K": [-530, -334, -159, -60], "900 K": [-616, -419, -233, -97]}}, "conductivity_over_relaxation_time_1e18_per_ohm_m_s": {"300 K": [0.043, 0.43, 3.7, 12], "600 K": [0.031, 0.31, 2.6, 10], "900 K": [0.018, 0.18, 1.6, 8.3]}, "conductivity_over_relaxation_time_by_axis_1e18_per_ohm_m_s": {"best conducting": {"300 K": [0.044, 0.44, 3.9, 14], "600 K": [0.033, 0.32, 2.7, 11], "900 K": [0.019, 0.19, 1.7, 9.1]}, "second": {"300 K": [0.043, 0.43, 3.7, 12], "600 K": [0.032, 0.31, 2.6, 10], "900 K": [0.019, 0.19, 1.7, 8.7]}, "third": {"300 K": [0.042, 0.42, 3.5, 10], "600 K": [0.029, 0.29, 2.3, 8.5], "900 K": [0.017, 0.16, 1.4, 7.1]}}, "fermi_level_above_the_conduction_band_bottom_eV": {"300 K": [-0.06, 0.0, 0.11, 0.27], "600 K": [-0.2, -0.08, 0.06, 0.24], "900 K": [-0.38, -0.2, -0.02, 0.2]}, "conductivity_mass_in_electron_masses": {"300 K": [0.65, 0.66, 0.76, 2.3], "600 K": [0.9, 0.92, 1.1, 2.8], "900 K": [1.5, 1.6, 1.8, 3.4]}, "seebeck_mass_in_electron_masses": {"300 K": [0.61, 0.62, 0.62, 0.95], "600 K": [0.7, 0.71, 0.77, 1.1], "900 K": [0.91, 0.91, 0.96, 1.2]}, "highest_power_factor_over_relaxation_time_1e10_W_per_m_K2_s": {"300 K": 3.0, "600 K": 7.1, "900 K": 10}, "doping_at_that_power_factor_per_cm3": {"300 K": 3e+19, "600 K": 1e+20, "900 K": 3e+20}, "seebeck_coefficient_at_that_power_factor_microvolt_per_K": {"300 K": -146, "600 K": -155, "900 K": -168}, "gap_of_these_bands_eV": 4.59}, "structure": {"cell": {"a": 15.083, "b": 10.706, "c": 10.697, "beta": 134.75}, "sites": [["La", "4a", 0, 0, 0], ["Y", "4b", 0, 0.5, 0], ["Y", "4e", 0, 0.2235, 0.25], ["Y", "4e", 0, 0.7151, 0.25], ["Y", "8f", 0.2194, 0.2513, 0.721], ["Y", "8f", 0.2463, 0.4982, 0.5269], ["O", "8f", 0.0967, 0.3718, 0.4577], ["O", "8f", 0.1067, 0.1333, 0.7555], ["O", "8f", 0.1278, 0.3584, 0.0296], ["O", "8f", 0.1333, 0.1453, 0.2381], ["O", "8f", 0.1407, 0.404, 0.7699], ["O", "8f", 0.1463, 0.107, 0.5146]], "relaxed_in": "r²SCAN", "starting_structure": "an ordered model of a disordered alloy, made by putting other elements into a structure from the Materials Project or the Crystallography Open Database and relaxing it with the learned potential PET-OMat"}, "ground_state": {"method": "r²SCAN", "program": "dft", "energy_above_hull_meV_per_atom": 13, "magnetic_order": "none"}, "notes_on_the_results": {"notes": ["The bands have a gap of 4.59 eV, against a gap of 4.61 eV without spin–orbit coupling. r²SCAN puts empty f bands too low and filled ones too high, so these results would be unreliable if the narrow f bands of La lay near a band edge, which this calculation doesn't tell.", "Within 0.3 eV of their bottom, the conduction bands have minima at Γ (one valley) and at the zone-boundary point k = (1, 0, 0) (one valley, 0.20 eV higher). Here k is in the reciprocal axes of the conventional cell. Valleys with a barrier of under 15 meV between them count as one."], "on_the_method": {"known_error": "In our only tests with gaps over 1 eV in r²SCAN, on three oxides and TiCoSb, whose gaps reach 2.2 eV, it fell short of all 14 measured coefficients, typically by a third."}}, "run_times": {"this_property": ["r²SCAN+SOC single point with band energies, 3 runs (40 atoms, 24 k-points): from 31 s (bands at 6 k-points) to 3.1 min (bands at 98 k-points) on 16 vCPUs (AMD EPYC), summing to 4.6 min.", "BoltzTraP2, band interpolation and Boltzmann transport (40 atoms, 42 bands, 92 irreducible k-points): 6 s on 4 vCPUs (AMD EPYC).", "BoltzTraP2, band interpolation and search for valleys (40 atoms, 42 bands, 92 irreducible k-points): 2 s on 4 vCPUs (AMD EPYC).", "Together these used 74 vCPU-minutes."]}}